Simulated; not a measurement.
{"formula": "NdOCl", "space_group": "P4/nmm", "property": "point defect", "of": {"defect": "Cl vacancy"}, "method": {"name": "DD-RSH-CAM supercell at one k-point, with the atoms held where r²SCAN left them after a search in PBEsol, and corrected for its size", "program": "VASP 6.6.1, with our DFT code for the band gap and the permittivities, and pydefect 0.10.1 for the correction", "known_error": "Seven anion vacancies' levels were 0.2 eV from measured ones on average."}, "notes": ["Charges from +1 to −1 were calculated, in a supercell of 48 atoms whose images lie 10.6 Å apart. There, at one mean-value k-point, away from Γ, VASP relaxed six defect structures with PBEsol, and then, with r²SCAN, the best at each charge that the defect held. A relaxation stops, often at its first step in the second functional, once it is predicted to gain under 4 meV more in the first or 8 meV in the second, and that gain is counted. One that runs out of steps may have up to 50 meV left. The size correction (after Kumagai and Oba) uses a static permittivity of 10.1 to 15.4 by axis.", "In our tests on nine oxides of Zn, Cd or main-group metals, DD-RSH-CAM's gap was always wider than the measured one, by 0.7 eV on average. So this gap may be too wide, and levels may lie nearer one edge or both than is given.", "The remaining notes are on the crystal's structure and ground state.", "Nd is calculated as trivalent, with its 4f electrons held in the core, so their moment and levels are left out. Its PAW file is pslibrary's, regenerated with an added f projector that was set by agreement with VASP.", "The gap in r²SCAN is usually too narrow, but the 4f levels that are left out, above all Pr's and Tb's, can really lie inside a wide gap, and make the real one narrower still."], "caution": "Some of these results are doubtful; see the notes after them.", "values": {"host_band_gap_eV": 7.24, "stable_charges": [1, 0, -1], "further_charges_may_be_stable": true, "transition_levels": [{"charges": "+1/0", "above_valence_band_eV": 5.7, "below_conduction_band_eV": 1.54}, {"charges": "0/-1", "above_valence_band_eV": 6.15, "below_conduction_band_eV": 1.09}]}, "structure": {"origin_choice": 2, "cell": {"a": 4.051, "c": 6.805}, "sites": [["Nd", "2c", 0.25, 0.25, 0.1739], ["O", "2a", 0.75, 0.25, 0], ["Cl", "2c", 0.25, 0.25, 0.6284]], "relaxed_in": "r²SCAN", "starting_structure": "a measured one from the Crystallography Open Database"}, "ground_state": {"method": "r²SCAN", "program": "our DFT code", "energy_above_hull_meV_per_atom": 0, "magnetic_order_without_4f_moments": "none"}, "notes_on_the_results": {"notes": ["VASP then ran DD-RSH-CAM on three of the defect's structures and on the perfect cell, with the atoms held. Those are the states that were stable in r²SCAN or might become so, and the hybrid hasn't tested any other charge. The valence-band top is the perfect cell's highest level, moved by r²SCAN's step from its k-point to the true top, and the gap of 7.2 eV is DD-RSH-CAM's by our DFT code. The 4f electrons of Nd are held in the core, so any band edge, level or trapping that they would bring is left out. DD-RSH-CAM's share of exact exchange falls from 100% at short range to 25% at long range, which is the inverse of the crystal's electronic permittivity, and is half way between at 0.4 Å.", "As the Fermi level rises through the gap, the defect's charge goes from +1 to 0, then −1. (+1/0) lies 5.70 eV above the valence-band top and 1.54 eV below the conduction-band bottom. (0/−1) lies 6.15 eV above the valence-band top and 1.09 eV below the conduction-band bottom.", "Counting from the valence-band top, the study from r²SCAN's energies, in HSE06's gap of 6.1 eV, has (+1/0) at 4.67 eV; (0/−1) at 5.31 eV. That puts (+1/0) 1.39 eV and (0/−1) 0.75 eV below HSE06's conduction-band bottom.", "At a charge of +1, its 6 nearest Nd (at first 3.09 to 3.71 Å away) move about 0.05 Å outwards, its 4 nearest O (at first 3.24 Å away) move about 0.1 Å inwards, and its 4 nearest Cl (at first 3.36 Å away) move about 0.25 Å inwards. At a charge of 0, with one unpaired electron and 67% of the atoms' spin on five Nd, its 6 nearest Nd (at first 3.09 to 3.71 Å away) move by under 0.05 Å on average, its 4 nearest O (at first 3.24 Å away) move by under 0.05 Å on average, and its 4 nearest Cl (at first 3.36 Å away) move about 0.1 Å inwards. At a charge of −1, its 6 nearest Nd (at first 3.09 to 3.71 Å away) move about 0.05 Å inwards, its 4 nearest O (at first 3.24 Å away) move about 0.05 Å outwards, and its 4 nearest Cl (at first 3.36 Å away) move by under 0.05 Å on average.", "The study in r²SCAN has these doubts, which the hybrid hasn't tested. With the Fermi level at the valence-band top, O on Cl's site and a distant vacancy of O together cost 0.9 eV less, so there this vacancy may turn into such a pair."]}, "run_times": {"this_property": ["Our DFT code, r²SCAN DFPT permittivity and Born charges with their ground state (6 atoms, 96 k-points, 384-point k-mesh for the field's response in a reduced basis, 864-point k-mesh for the sum of the electric susceptibility): 85 s on 4 vCPUs (AMD EPYC).", "Our DFT code, RPA@r²SCAN dielectric matrix at one q-point with its ground state (6 atoms, 4 k-points, 1,003 empty bands, 150 eV screening cutoff): 9 s on 16 vCPUs (AMD EPYC).", "Our DFT code, DD-RSH-CAM single point (6 atoms, 75 k-points): 12 s on 16 vCPUs (AMD EPYC).", "Our DFT code, DD-RSH-CAM's screened stand-in single point with band energies (6 atoms, 75 k-points, bands at 5 k-points): 58 s on 16 vCPUs (Intel Xeon).", "Our DFT code, r²SCAN single point (6 atoms, 96 k-points): 6 s on 4 vCPUs (AMD EPYC).", "Our DFT code, HSE06 single point with band energies (6 atoms, 75 k-points, bands at 5 k-points): 35 s on 16 vCPUs (AMD EPYC).", "Our DFT code, r²SCAN single point with band energies (6 atoms, 245 k-points, bands at 4 k-points): 8 s on 4 vCPUs (AMD EPYC).", "Our DFT code, r²SCAN DFPT Γ-point phonons, permittivity and Born charges with their ground state (6 atoms, 96 k-points, 384-point k-mesh for the field's response in a reduced basis, 864-point k-mesh for the sum of the electric susceptibility): 1.7 min on 4 vCPUs (Intel Xeon 6975P-C).", "pydefect, finite-size charge corrections, 7 runs: 1 to 2 s each on 4 vCPUs, summing to 13 s.", "Its runs, timed or not, include those on the perfect crystal, and the semilocal search for the defect's structures."]}}